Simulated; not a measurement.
{"material": "amorphous Hf₅₃Al₃₄Sr₁₃ oxynitride with 46% N", "nominal_atomic_percent": {"Al": 14.27, "Hf": 22.25, "N": 26.69, "O": 31.33, "Sr": 5.46}, "how_its_cells_were_made": "The learned potential PET-MAD-S 1.6 cooled 6 melts of about 98 atoms (starting temperature 4300 to 4500 K) at 94 to 99 K/ps, with its pressure corrected to DFT's, to 45% of their starting temperature, and then to 300 K in a few ps. VASP, in r²SCAN+rVV10 without spin, then relaxed each glass's atoms and volume at 0 K. Springs kept the hot anions from pairing. So fast a quench leaves more disorder than a real glass has, and the composition may really crystallise or unmix.", "cell": "Number 2 of 6. One cell's values scatter about the glass's.", "atoms_in_the_cell": {"Al": 14, "Hf": 21, "N": 26, "O": 30, "Sr": 6}, "structure": {"method": "A learned potential's quench, last relaxed in r²SCAN+rVV10 by our DFT code.", "cubic_cell_side_angstrom": 11.084, "positions_angstrom": {"Al": [[10.65, 2.53, 10.95], [0.08, 4.07, 5.3], [8.44, 9.33, 0.61], [10.63, 4.39, 2.29], [4.77, 1.98, 2.45], [5.85, 2.1, 5.21], [6.06, 10.94, 0.56], [3.49, 10.85, 0.68], [6.59, 6.29, 10.85], [1.99, 1.42, 1.57], [2.47, 3.94, 3.17], [7.28, 7.87, 9.03], [2.65, 2.11, 6.34], [7.6, 0.72, 2.86]], "Hf": [[2.2, 0.62, 9.27], [6.08, 7.28, 4.72], [9.9, 9.8, 8.55], [7.03, 4.02, 2.55], [7.12, 2.98, 10.51], [1.5, 4.11, 8.42], [10.09, 6.65, 6.96], [4.41, 5.67, 9.12], [1.43, 5.74, 0.47], [4.19, 6.25, 2.27], [7.03, 4.7, 7.33], [3.54, 8.15, 10.86], [11.01, 1.44, 7.43], [4.3, 9.08, 7.54], [7.14, 9.65, 6.43], [3.93, 4.82, 5.84], [3.67, 3.46, 0.08], [8.4, 1.45, 5.82], [1.08, 9.82, 6.34], [1.84, 7.2, 8.16], [9.33, 9.47, 3.87]], "N": [[6.38, 2.05, 3.41], [2.53, 4.77, 10.03], [9.23, 0.23, 7.27], [4.78, 6.45, 0.2], [7.52, 10.62, 1.53], [3.0, 2.23, 2.9], [2.98, 1.5, 11.08], [7.94, 8.33, 4.87], [0.27, 5.73, 8.18], [2.81, 4.71, 1.54], [5.72, 5.72, 6.02], [3.03, 5.48, 7.55], [3.24, 5.38, 4.05], [8.93, 4.18, 2.84], [0.6, 10.76, 8.35], [3.79, 7.69, 8.92], [0.11, 9.38, 4.57], [8.91, 0.41, 4.08], [1.49, 0.76, 5.98], [6.52, 0.5, 5.99], [6.52, 6.13, 8.95], [5.4, 8.89, 5.8], [7.63, 7.84, 10.9], [4.28, 2.74, 5.81], [2.56, 8.49, 6.51], [0.35, 2.38, 9.21]], "O": [[7.29, 4.83, 0.56], [7.36, 3.12, 8.58], [4.65, 7.91, 3.35], [4.82, 9.71, 0.12], [0.04, 4.12, 0.58], [2.26, 10.75, 2.02], [5.41, 3.17, 1.25], [0.05, 6.13, 2.08], [1.51, 7.46, 10.28], [1.48, 3.54, 6.29], [8.73, 5.3, 6.89], [3.71, 10.85, 8.19], [10.15, 2.64, 5.8], [7.17, 3.12, 5.89], [2.43, 10.02, 10.56], [2.56, 7.45, 1.55], [9.65, 9.86, 10.48], [6.24, 1.15, 10.47], [10.93, 5.81, 5.33], [9.54, 8.82, 1.98], [0.66, 3.76, 3.59], [0.28, 1.54, 1.23], [8.64, 8.21, 7.88], [0.06, 8.38, 7.55], [2.83, 2.25, 8.13], [4.83, 0.35, 1.82], [8.9, 2.45, 11.03], [5.07, 3.76, 9.71], [6.33, 9.26, 8.31], [6.24, 5.81, 3.01]], "Sr": [[1.36, 7.17, 3.98], [5.36, 1.54, 8.2], [8.69, 6.59, 1.97], [0.24, 1.13, 3.84], [4.02, 10.12, 3.98], [0.57, 9.31, 0.84]]}}, "density": {"method": "The volume that VASP's r²SCAN+rVV10 gave after the learned potential's quench.", "known_error": "It was 4% from the measured density (root mean square) in 45 oxide glasses and dense films.", "g_per_cm3": 6.7}, "thermal_conductivity": {"method": "Calculated by the harmonic theory of Allen and Feldman, in r²SCAN+rVV10 without spin, by our plane-wave PAW DFT code. That relaxed the cell's atoms again at its volume, to 0.003 eV/Å, and found its force constants by perturbation theory, at 500 eV and Γ. They were interpolated to 4×4×4 wavevectors, with the long-ranged forces of the Born charges. A mode's diffusivity sums its couplings to the others by the heat flux, and we gave that sum's delta function a Gaussian's standard deviation of 1.2 meV, which is four spacings of the lower half of the modes. The modes have Bose–Einstein statistics, and the structure is frozen at every temperature. Anharmonicity, the long free paths of sound waves, any electrons' heat and a film's interfaces are left out.", "known_error": "It usually reads low, and it failed its check on films. For about 55 bulk oxide glasses at room temperature, it gave a median 0.8 of the measured value, and 0.65 to 1.1 for eight in ten. About a quarter of those were measured as diffusivities, which we multiplied by our own heat capacities. For 19 oxide and nitride films the median was 0.8 too, but that range was 0.5 to 1.6, and it predicted the changes between one laboratory's films no better than assuming none. In–Zn and In–Ga–Zn oxides read 0.45 to 0.75, and no oxide of Hf or Zr could be checked. Other temperatures are nearly unchecked, and the cold values can be much lower still, as Si₃N₄'s was at 100 K.", "at_300_k_w_per_m_k": 0.648, "along_x_y_and_z_at_300_k_w_per_m_k": [0.687, 0.65, 0.606], "by_temperature_w_per_m_k": {"100 K": 0.329, "150 K": 0.442, "200 K": 0.53, "250 K": 0.597, "300 K": 0.648, "400 K": 0.714, "500 K": 0.753, "600 K": 0.777}}, "dielectric_response": {"method": "Perturbation theory in r²SCAN+rVV10 by our DFT code, on a shifted 2×2×2 mesh, with the ions' part from the harmonic modes at Γ. One soft mode can dominate that part in a cell.", "known_error": "These weren't themselves checked against measurements. In 356 oxide cells both constants were a median 2% above those of a method in VASP, whose static constant erred by about 25% against measured oxides. That one was 1.6 to 1.8 times too high for five of nine films with much La or Zr, and only 0.4 to 0.6 of the four highest measured constants, those of Nb₂O₅, SrTa₂O₆, LaLuO₃ and a bismuth borate.", "electronic_dielectric_constant": 4.5, "static_dielectric_constant": 13.7, "mean_born_charges_e": {"Al": 2.7, "Hf": 4.32, "N": -2.84, "O": -2.35, "Sr": 2.6}}, "run_times": ["r²SCAN+rVV10 relaxation, perturbation theory with a field and Allen–Feldman sums in our DFT code (97 atoms): 715 s on 16 vCPUs (AMD EPYC)."]}